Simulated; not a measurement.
{"formula": "Ac(SO4)F", "space_group": "C2/m", "property": "refractive index and optical absorption", "method": {"name": "r²SCAN by independent particles, moved to HSE06's gap, without excitons, local fields, phonons or spin–orbit coupling", "program": "dft", "known_error": "In our tests on 54 crystals with direct gaps over 1.2 eV, it missed the refractive index measured below the gap by 3% on average, while Abbe numbers were about a quarter too high, and absorption near the edge was often only half the measured."}, "notes": ["The onsets share the error of HSE06's gap. In our tests on 19 crystals other than halides to which it gave over 6 eV, HSE06 missed the measured gap, mostly an edge of absorption, by 0.65 eV on average, and was usually too narrow.", "The remaining notes are on the crystal's structure and ground state.", "The gap in r²SCAN is typically 20 to 30% too narrow, by our tests."], "caution": "The crystal's structure or ground state is in some doubt; see the notes after the results.", "values": {"refractive_index_at_long_wavelengths": 1.58, "electronic_permittivity": 2.48, "refractive_index_at_589_nm": 1.59, "refractive_index_at_589_nm_by_polarisation": {"along b": 1.57, "at 42° from a": 1.59, "at 28° from c": 1.6}, "birefringence_at_long_wavelengths": 0.022, "birefringence_at_589_nm": 0.023, "abbe_number": 78, "onset_of_direct_absorption_at_1_per_μm_eV": 8.34, "onset_above_band_gap_eV": 0.81, "onset_of_direct_absorption_at_10_per_μm_eV": 8.6, "direct_absorption_at_589_nm_per_μm": 0, "efficiency_of_an_ideal_solar_cell_0.5_μm_thick_by_direct_absorption_percent": 0.0}, "structure": {"cell": {"a": 9.571, "b": 7.509, "c": 6.842, "beta": 104.27}, "sites": [["Ac", "4i", 0.212, 0, 0.1465], ["S", "4i", 0.3547, 0, 0.7381], ["O", "4i", 0.2662, 0, 0.5309], ["O", "4i", 0.492, 0, 0.2559], ["O", "8j", 0.182, 0.3418, 0.1505], ["F", "4i", 0.0316, 0, 0.8248]], "relaxed_in": "r²SCAN", "starting_structure": "a calculated one from the Alexandria database"}, "ground_state": {"method": "r²SCAN", "program": "dft", "energy_above_hull_meV_per_atom": 42, "magnetic_order": "none"}, "notes_on_the_results": {"notes": ["Every transition is moved up by 1.11 eV, which makes the least direct gap 7.54 eV, as in HSE06. That is also its band gap.", "The transition across r²SCAN's least direct gap, at Γ, is forbidden or nearly so: its Kane energy 2|p|²/m is under 0.01 eV. The first transition at that point whose mean Kane energy is 1 eV or more lies 1.24 eV higher.", "Direct absorption that is under 1 per μm, but can still matter in a thick piece, begins at the least direct gap of 7.54 eV.", "Some polarisation reaches 1 per μm at 8.31 eV, and at 8.49 eV all of them do, a spread of 0.18 eV. The first polarisation lies along b and the last at 6° from a, 90° apart.", "Up to 15 eV, the mean ε₂, smoothed by 0.1 eV, has a peak of 3.4 at 11.2 eV.", "The remaining notes are on the crystal's structure and ground state.", "Another structure of this formula, one built by analogy with a form of GdSO₄F, in space group Pnma, lies 20 meV per atom below the crystal."]}, "run_times": {"this_property": ["HSE06 single point with band energies (14 atoms, 3×3×3 k-mesh, bands at 5 k-points): 15 s on 16 vCPUs (Intel Xeon).", "r²SCAN single point with independent-particle optics, 2 runs (14 atoms, 75 k-points): 44 s (1 k-point for the optics, 57 empty bands) and 9.5 min (76 empty bands, k·p interpolation between the k-points) on 4 vCPUs (Intel Xeon).", "Together these used 45 vCPU-minutes."]}}